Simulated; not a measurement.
{"formula": "C7H9BrClNO4", "space_group": "P-1", "property": "orbital make-up of the electronic states", "method": {"name": "r²SCAN+rVV10, with Löwdin's projections of the states", "program": "our DFT code", "known_error": "In our tests on 61 crystals, our DFT code and VASP agreed within 0.05 eV on a centre and 1 point on a share nine times in ten, but another choice of orbitals often changes a share by 10 to 60% of itself, and typically moves a centre by 0.1 eV, or by 0.3 for an early metal's d and 0.7 for a metal's p."}, "notes": ["Our DFT code projects the states on free atoms' orbitals, made orthogonal by Löwdin's method, and our own script averages over energy, so counts and shares are approximate.", "A shell's centre is the mean energy of the middle 80% of its filled states, over all its element's atoms, and its marks are the means around their 10% and 90% points. Its count includes its share of the bonds, so a formally empty shell has one too.", "What a shell has below the lowest energy that is counted, as in the 2s bands of N, O and F, is left out, so its count can be short.", "Energies are from the valence-band top, and states are counted down to −12 eV. A shell may have gaps between its marks, so its centre is a mean and needn't be a level. Weight in a distant band can pull a mark far out, and the centre too.", "The shares of the highest filled and the lowest empty state are means over any states that are degenerate with them. Those within 0.3 eV can differ, since a flatter band nearby can outweigh that state.", "The rest of the states lies in shells that aren't named, such as most elements' outer s, or in no orbital, as between the atoms.", "These states are calculated without spin–orbit coupling, which would split Br 4p.", "The remaining notes are on the crystal's structure and ground state.", "In a crystal of molecules, the gap in r²SCAN+rVV10 was typically 35 to 45% narrower than by G₀W₀ in our tests."], "structure": {"cell": {"a": 4.838, "b": 6.668, "c": 15.793, "alpha": 99.02, "beta": 96.03, "gamma": 102.65}, "sites": [["C", "2i", 0.0241, 0.2682, 0.2016], ["C", "2i", 0.0102, 0.8866, 0.673], ["C", "2i", 0.0825, 0.1173, 0.2469], ["C", "2i", 0.1167, 0.5836, 0.7656], ["C", "2i", 0.1581, 0.7417, 0.6412], ["C", "2i", 0.2135, 0.5854, 0.6854], ["C", "2i", 0.3698, 0.428, 0.6502], ["H", "2i", 0.0317, -0.0022, 0.3644], ["H", "2i", 0.0664, 0.7369, 0.9302], ["H", "2i", 0.157, 0.4667, 0.8029], ["H", "2i", 0.1945, 0.0036, 0.2202], ["H", "2i", 0.1939, 0.1464, 0.096], ["H", "2i", 0.2555, 0.408, 0.1147], ["H", "2i", 0.2525, 0.3338, 0.5887], ["H", "2i", 0.3991, 0.3254, 0.6959], ["H", "2i", 0.4206, 0.4943, 0.3635], ["O", "2i", 0.1786, 0.1917, 0.9345], ["O", "2i", 0.3434, 0.6647, 0.9975], ["O", "2i", 0.4609, 0.6807, 0.1478], ["O", "2i", 0.4688, 0.9928, 0.0942], ["N", "2i", 0.1072, 0.2706, 0.1154], ["Br", "2i", 0.2966, 0.7639, 0.534], ["Cl", "2i", 0.4758, 0.2131, 0.9243]], "relaxed_in": "r²SCAN+rVV10", "starting_structure": "a measured one from the Crystallography Open Database"}, "values": {"filled_shells": {"C 2p": {"electrons_per_atom": 2.8, "centre_eV": -4.44, "lower_mark_eV": -8.8, "upper_mark_eV": -0.8}, "H 1s": {"electrons_per_atom": 0.6, "centre_eV": -5.79, "lower_mark_eV": -9.6, "upper_mark_eV": -3.0}, "O 2p": {"electrons_per_atom": 4.7, "centre_eV": -3.68, "lower_mark_eV": -8.5, "upper_mark_eV": -1.3}, "N 2p": {"electrons_per_atom": 3.9, "centre_eV": -7.89, "lower_mark_eV": -9.7, "upper_mark_eV": -4.9}, "Br 4p": {"electrons_per_atom": 5.0, "centre_eV": -2.03, "lower_mark_eV": -5.2, "upper_mark_eV": -0.5}, "Cl 3p": {"electrons_per_atom": 1.4, "centre_eV": -8.19, "lower_mark_eV": -9.0, "upper_mark_eV": -6.3}}, "shares_within_0.3_eV_of_the_valence_band_top_percent": {"C 2p": 60, "Br 4p": 34, "H 1s": 3, "O 2p": 1, "N 2p": 1, "the rest": 1}, "shares_within_0.3_eV_of_the_conduction_band_bottom_percent": {"C 2p": 87, "H 1s": 3, "Br 4p": 2, "the rest": 8}, "shares_of_the_highest_filled_state_percent": {"C 2p": 56, "Br 4p": 39, "H 1s": 3, "O 2p": 1, "the rest": 1}, "shares_of_the_lowest_empty_state_percent": {"C 2p": 86, "H 1s": 3, "Br 4p": 3, "the rest": 8}}, "ground_state": {"method": "r²SCAN+rVV10", "program": "our DFT code", "energy_above_hull_meV_per_atom": 539, "magnetic_order": "none"}, "notes_on_the_results": {"notes": ["The remaining notes are on the crystal's structure and ground state.", "Its volume ends 7% smaller than in the measured structure from which it began. The calculation leaves out thermal and zero-point expansion."]}, "run_times": {"this_property": ["Our DFT code, r²SCAN+rVV10 single point with density of states (46 atoms, 72 k-points, 432-point k-mesh for the density of states): 2.6 min on 16 vCPUs (Intel Xeon)."]}}